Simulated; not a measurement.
{"material": "amorphous SiO₂/largely crystalline HfO₂ with an oxide layer of 75% P and 25% Ba", "family": "dipole layers between amorphous silica and largely crystalline hafnia", "design": {"dopant": "P", "codopant": "Ba", "share": 25}, "added_cations_1e14_per_cm2": {"Ba": 1.81, "P": 5.44}, "method": "Learned potentials made this structure. NEP89 quenched the two films, and PET-MAD relaxed them, and then, with every mass set to 25 u, melted the middle of the stack at 5000 K, held it at 3200 K for 4.5 ps, cooled it to 1400 K in 9 ps and then to 100 K, and relaxed it. r²SCAN at 500 eV (PAW, Γ point, dipole correction) then relaxed it for up to 12 steps, towards 0.12 eV/Å. Atoms tagged 0 stayed where the potentials put them, and those tagged 2 moved as one body. The undoped stacks' and crystalline oxides' values were calculated beforehand in the DFT code, with the same PAW files. A threshold shift is the vacuum step of a blank, which is the same stack with a layer of HfO₂, less this stack's. In trials with P alone, no chain of bonds joined the silica to the hafnia in 3 of 16 cells. The shift of such a cell is that of two separate faces with the oxide between them, and not of a bonded gate stack.", "check_against_measurements": "This method missed its check: for six elements, differences between mean shifts were 0.32 V off, where 0.25 was allowed and predicting no change gives 0.44. That supports a large change's direction, and not its size. The other quantities are unchecked. No measured shift was compared for Ba. No measured shift was compared for P.", "limits": "There is no silicon channel, gate metal or fixed charge, and the layer was put at the interface by hand. The potentials have no explicit long-range electrostatics. PET-MAD's energies favour large dipoles more than r²SCAN's do, so it probably exaggerates differences between layers. The slab's free faces can set its gap. The melt's height is fixed by an assumed volume for each oxide, which the added thickness mostly repeats.", "note": "This is one small glass. Its step scatters from glass to glass by 0.6 to 1.2 V, depending on the layer, so only the mean of many is a prediction. A state's shares are as the DFT code divides it among the atoms, and another division would give other shares.", "zero_of_the_shifts": "The blank only adds HfO₂ to HfO₂, which should shift nothing, yet its vacuum step lies 0.26 ± 0.05 V from that of the stack with no layer, for an unknown cause. So the zero of these shifts is unsure by about that much, and those from the blank were mostly more negative than the measured ones.", "threshold_shift_of_all_cells_V": {"mean": -0.817, "standard_error": 0.097, "cells": 127, "mean_from_the_stack_with_no_layer": -0.553}, "r2SCAN": {"vacuum_step_hafnia_less_silica_eV": -2.102, "slab_gap_eV": 3.137, "highest_filled_state_shares": {"Si": 0.04, "O": 0.96, "Hf": 0.0, "P": 0.0, "Ba": 0.0}, "lowest_empty_state_shares": {"Si": 0.0, "O": 0.46, "Hf": 0.54, "P": 0.0, "Ba": 0.0}, "threshold_shift_V": 0.562, "largest_force_left_eV_per_angstrom": 0.098, "dopants": {"Ba": {"effective_coordination_number": 6.51, "oxygen_bond_angstrom": 2.816, "share_of_its_oxygens_on_Si": 0.33, "share_of_its_oxygens_on_Hf": 0.47}, "P": {"effective_coordination_number": 3.86, "oxygen_bond_angstrom": 1.537, "share_of_its_oxygens_on_Si": 0.26, "share_of_its_oxygens_on_Hf": 0.52}}, "Si_O_Si_bridges": 44, "oxygens_on_one_Si": 9, "O_O_bonds": 0}, "structure_from_the_learned_potentials": {"cell_angstrom": [10.5, 10.5, 31.0], "elements": "Si O Si O O O O Si Si Si O Si Si O O O O O Si O O O Si Si O O Si O O Si Si O Si O O O O O Si O O Si O O O O O Si Si O O O O Si Si O O O O O O Si Si O O O O Si O Si O O O Hf Hf O Hf Hf O Hf Hf O O O O O O O O O Hf Hf Hf O O O O O O O Hf Hf Hf Hf O O O O Hf O O O Hf O O Hf O O O O O Hf O O O O O Hf O O O O Hf O Hf Hf Hf Hf O O O O O Hf O P P O O O P O O O Ba O O O P O O O O O P P O Ba O", "tags": "1111100100001101100111010101011000010011100001010010110000011100101110112221112112112111112221111212111212121111121222121121221211121111121112211111111111111111111111111", "positions_angstrom": [[6.472, 6.28, 10.059], [9.963, 9.89, 12.577], [1.738, 4.363, 10.867], [3.405, 0.923, 12.526], [7.418, 10.429, 10.314], [4.228, 0.771, 6.294], [3.615, 0.023, 8.649], [10.036, 6.264, 10.465], [8.544, 1.323, 6.41], [1.654, 8.799, 6.914], [7.317, 7.693, 6.392], [6.32, 3.353, 6.446], [0.755, 8.168, 17.912], [6.346, 2.181, 10.553], [10.498, 6.438, 8.836], [9.634, 7.992, 14.125], [7.4, 3.781, 12.483], [3.289, 8.769, 6.745], [4.272, 9.977, 7.264], [6.812, 7.902, 10.274], [0.66, 1.424, 12.35], [3.498, 0.444, 18.505], [1.027, 1.058, 6.126], [5.884, 3.283, 9.445], [3.034, 5.487, 8.311], [4.345, 3.75, 9.678], [7.544, 6.204, 7.034], [0.279, 6.818, 17.153], [8.376, 9.32, 8.274], [4.871, 0.284, 12.797], [7.055, 2.233, 12.002], [3.107, 3.1, 7.42], [0.102, 6.146, 7.256], [7.594, 2.522, 5.862], [7.888, 10.376, 5.994], [8.54, 1.587, 12.13], [9.104, 5.886, 6.727], [1.35, 9.315, 8.456], [2.158, 1.586, 11.743], [9.863, 0.432, 10.12], [0.429, 5.188, 11.283], [2.081, 4.222, 7.956], [1.308, 1.248, 7.731], [0.946, 4.78, 6.948], [2.177, 1.953, 5.347], [2.306, 3.182, 11.792], [8.712, 1.345, 8.055], [6.78, 9.184, 11.16], [7.343, 9.203, 6.994], [6.665, 4.953, 6.454], [6.01, 1.455, 12.992], [1.139, 9.95, 5.867], [5.343, 9.765, 11.642], [3.871, 5.33, 9.673], [8.544, 0.18, 9.178], [5.803, 9.532, 7.386], [6.145, 2.661, 7.925], [0.892, 7.412, 6.606], [7.179, 6.339, 8.613], [9.906, 9.127, 17.888], [1.426, 3.755, 9.379], [9.847, 0.738, 11.708], [2.012, 0.276, 8.842], [4.918, 3.121, 5.609], [2.872, 5.497, 10.921], [10.025, 1.533, 5.765], [1.995, 0.898, 10.305], [9.272, 8.429, 12.609], [6.665, 4.564, 9.908], [3.613, 2.255, 6.12], [4.896, 6.506, 9.763], [7.701, 8.797, 12.46], [2.045, 9.681, 23.804], [9.05, 8.009, 24.934], [0.311, 5.573, 23.326], [0.084, 6.163, 21.233], [9.082, 2.664, 22.699], [9.279, 6.49, 15.387], [9.06, 4.583, 23.831], [5.417, 2.167, 18.602], [5.498, 7.499, 21.094], [7.301, 6.764, 25.062], [7.979, 10.236, 16.273], [7.336, 6.258, 21.4], [5.549, 1.617, 24.508], [1.786, 9.883, 20.363], [7.185, 1.134, 22.44], [5.714, 3.12, 20.473], [0.342, 5.303, 14.93], [10.48, 3.797, 16.96], [3.792, 0.282, 24.341], [7.293, 0.281, 24.352], [5.548, 8.018, 24.927], [3.973, 8.891, 21.076], [3.807, 3.643, 22.374], [0.493, 1.633, 18.649], [2.175, 1.908, 20.781], [3.803, 9.204, 25.644], [7.117, 8.923, 21.315], [9.051, 1.613, 24.524], [0.305, 0.863, 20.43], [1.827, 2.946, 17.994], [3.558, 0.335, 20.626], [3.811, 5.576, 23.324], [3.74, 6.387, 21.443], [2.05, 1.617, 24.506], [7.367, 3.784, 22.161], [2.04, 7.11, 23.127], [6.887, 4.707, 20.061], [3.984, 1.093, 22.471], [8.964, 1.885, 20.781], [3.809, 3.15, 18.154], [2.042, 2.716, 22.724], [5.561, 4.59, 23.821], [7.688, 1.408, 18.372], [0.29, 0.279, 24.351], [5.542, 7.11, 23.122], [3.801, 6.762, 25.065], [8.089, 5.07, 16.112], [0.296, 9.199, 25.652], [8.129, 2.156, 16.066], [7.551, 0.317, 20.433], [7.29, 9.202, 25.653], [8.185, 7.582, 16.881], [2.06, 4.587, 23.823], [0.301, 6.758, 25.071], [9.351, 9.897, 20.405], [7.316, 5.574, 23.324], [0.304, 3.683, 22.28], [5.525, 0.618, 19.984], [1.877, 9.237, 17.424], [5.55, 9.682, 23.792], [8.403, 3.672, 17.343], [0.324, 8.618, 21.953], [0.034, 5.697, 19.309], [9.054, 8.049, 21.315], [5.572, 2.733, 22.698], [2.047, 8.013, 24.933], [1.502, 4.493, 19.155], [8.808, 4.572, 19.217], [0.3, 1.188, 22.535], [9.054, 7.106, 23.126], [9.044, 9.677, 23.807], [2.011, 7.972, 21.22], [2.205, 4.07, 16.173], [2.862, 10.445, 17.216], [8.492, 8.377, 18.131], [0.531, 2.788, 14.715], [4.203, 7.605, 15.262], [6.5, 3.892, 18.116], [7.718, 5.292, 12.25], [4.011, 9.788, 16.424], [5.701, 6.241, 19.479], [7.421, 9.256, 18.69], [10.49, 0.266, 15.094], [2.337, 9.283, 14.591], [6.444, 6.024, 11.852], [8.944, 7.361, 19.287], [7.406, 0.986, 16.82], [8.382, 5.83, 13.487], [5.885, 1.246, 16.791], [2.162, 1.097, 16.553], [1.313, 7.482, 19.289], [4.779, 9.842, 14.135], [0.782, 3.983, 15.556], [3.748, 9.003, 14.981], [9.93, 7.656, 11.309], [4.537, 5.615, 17.063], [8.594, 5.551, 10.94]]}, "structure_after_r2SCAN": {"cell_angstrom": [10.5, 10.5, 31.0], "elements": "Si O Si O O O O Si Si Si O Si Si O O O O O Si O O O Si Si O O Si O O Si Si O Si O O O O O Si O O Si O O O O O Si Si O O O O Si Si O O O O O O Si Si O O O O Si O Si O O O Hf Hf O Hf Hf O Hf Hf O O O O O O O O O Hf Hf Hf O O O O O O O Hf Hf Hf Hf O O O O Hf O O O Hf O O Hf O O O O O Hf O O O O O Hf O O O O Hf O Hf Hf Hf Hf O O O O O Hf O P P O O O P O O O Ba O O O P O O O O O P P O Ba O", "tags": "1111100100001101100111010101011000010011100001010010110000011100101110112221112112112111112221111212111212121111121222121121221211121111121112211111111111111111111111111", "positions_angstrom": [[6.462, 6.279, 10.051], [9.983, 9.88, 12.537], [1.737, 4.382, 10.872], [3.392, 0.94, 12.517], [7.401, 10.434, 10.294], [4.228, 0.771, 6.294], [3.615, 0.023, 8.649], [10.023, 6.252, 10.448], [8.544, 1.323, 6.41], [1.654, 8.799, 6.914], [7.317, 7.693, 6.392], [6.32, 3.353, 6.446], [0.74, 8.184, 17.807], [6.346, 2.186, 10.549], [10.498, 6.438, 8.836], [9.614, 8.006, 14.091], [7.385, 3.763, 12.489], [3.289, 8.769, 6.745], [4.272, 9.977, 7.264], [6.816, 7.891, 10.292], [0.645, 1.438, 12.347], [3.491, 0.445, 18.406], [1.027, 1.058, 6.126], [5.878, 3.279, 9.438], [3.034, 5.487, 8.311], [4.342, 3.747, 9.683], [7.544, 6.204, 7.034], [0.28, 6.837, 17.034], [8.376, 9.32, 8.274], [4.853, 0.286, 12.755], [7.046, 2.22, 11.997], [3.107, 3.1, 7.42], [0.102, 6.146, 7.256], [7.594, 2.522, 5.862], [7.888, 10.376, 5.994], [8.528, 1.569, 12.13], [9.104, 5.886, 6.727], [1.35, 9.315, 8.456], [2.142, 1.6, 11.734], [9.858, 0.441, 10.113], [0.448, 5.23, 11.296], [2.081, 4.222, 7.956], [1.308, 1.248, 7.731], [0.946, 4.78, 6.948], [2.177, 1.953, 5.347], [2.286, 3.193, 11.798], [8.712, 1.345, 8.055], [6.763, 9.193, 11.14], [7.343, 9.203, 6.994], [6.665, 4.953, 6.454], [5.998, 1.444, 12.984], [1.139, 9.95, 5.867], [5.317, 9.777, 11.593], [3.872, 5.328, 9.669], [8.544, 0.18, 9.178], [5.803, 9.532, 7.386], [6.145, 2.661, 7.925], [0.892, 7.412, 6.606], [7.179, 6.339, 8.613], [9.882, 9.128, 17.786], [1.427, 3.774, 9.386], [9.844, 0.742, 11.696], [2.012, 0.276, 8.842], [4.918, 3.121, 5.609], [2.89, 5.494, 10.927], [10.025, 1.533, 5.765], [1.981, 0.906, 10.303], [9.243, 8.445, 12.575], [6.649, 4.567, 9.899], [3.613, 2.255, 6.12], [4.89, 6.51, 9.759], [7.678, 8.847, 12.46], [2.036, 9.668, 23.682], [9.042, 7.997, 24.813], [0.303, 5.56, 23.204], [0.064, 6.16, 21.108], [9.076, 2.653, 22.585], [9.299, 6.478, 15.308], [9.052, 4.571, 23.71], [5.416, 2.153, 18.485], [5.497, 7.484, 20.963], [7.293, 6.752, 24.94], [7.959, 10.211, 16.167], [7.319, 6.24, 21.284], [5.541, 1.605, 24.387], [1.781, 9.882, 20.271], [7.184, 1.118, 22.329], [5.702, 3.118, 20.361], [0.381, 5.309, 14.849], [10.502, 3.842, 16.904], [3.784, 0.269, 24.22], [7.285, 0.269, 24.231], [5.54, 8.005, 24.806], [3.981, 8.892, 20.97], [3.798, 3.636, 22.261], [0.489, 1.614, 18.517], [2.161, 1.912, 20.655], [3.795, 9.191, 25.523], [7.112, 8.914, 21.212], [9.043, 1.601, 24.403], [0.291, 0.863, 20.306], [1.841, 2.96, 17.936], [3.556, 0.322, 20.519], [3.803, 5.564, 23.203], [3.739, 6.384, 21.326], [2.042, 1.605, 24.385], [7.359, 3.765, 22.054], [2.031, 7.098, 23.006], [6.884, 4.697, 19.934], [3.951, 1.092, 22.358], [8.961, 1.884, 20.664], [3.823, 3.145, 18.064], [2.036, 2.704, 22.605], [5.553, 4.577, 23.7], [7.7, 1.375, 18.266], [0.282, 0.267, 24.23], [5.533, 7.097, 23.0], [3.793, 6.75, 24.943], [8.115, 5.044, 16.042], [0.288, 9.187, 25.531], [8.158, 2.132, 15.97], [7.537, 0.297, 20.322], [7.282, 9.19, 25.531], [8.166, 7.568, 16.78], [2.052, 4.575, 23.701], [0.293, 6.746, 24.949], [9.345, 9.888, 20.298], [7.308, 5.561, 23.202], [0.296, 3.674, 22.164], [5.516, 0.615, 19.879], [1.849, 9.271, 17.342], [5.542, 9.67, 23.671], [8.438, 3.638, 17.254], [0.325, 8.606, 21.853], [0.034, 5.689, 19.188], [9.06, 8.042, 21.202], [5.561, 2.725, 22.571], [2.039, 8.0, 24.811], [1.496, 4.477, 19.121], [8.814, 4.575, 19.114], [0.296, 1.183, 22.42], [9.046, 7.094, 23.005], [9.036, 9.664, 23.685], [2.01, 7.976, 21.107], [2.231, 4.085, 16.124], [2.856, 10.459, 17.111], [8.475, 8.368, 18.026], [0.559, 2.79, 14.687], [4.207, 7.597, 15.181], [6.524, 3.86, 18.008], [7.729, 5.26, 12.216], [3.998, 9.763, 16.35], [5.704, 6.224, 19.354], [7.394, 9.232, 18.589], [10.485, 0.269, 15.044], [2.321, 9.254, 14.532], [6.461, 6.01, 11.841], [8.942, 7.357, 19.178], [7.412, 0.971, 16.711], [8.399, 5.808, 13.445], [5.896, 1.249, 16.668], [2.192, 1.118, 16.436], [1.289, 7.497, 19.182], [4.763, 9.825, 14.075], [0.816, 3.999, 15.496], [3.736, 8.988, 14.907], [9.858, 7.64, 11.286], [4.713, 5.565, 16.771], [8.611, 5.468, 10.915]]}, "run_times": ["melt and quench of 2 cells with the learned potential PET-MAD, 64 runs (169 atoms): 2,009 to 7,471 s each on 4 vCPUs (AMD EPYC, Intel Xeon).", "r²SCAN relaxation, 128 runs (169 atoms): 152 to 1,384 s each on 16 vCPUs (AMD EPYC, Intel Xeon).", "HSE06 single point, 4 runs (169 atoms): 619 to 763 s each on 16 vCPUs (AMD EPYC)."]}